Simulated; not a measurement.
{"formula": "Cr3C2", "space_group": "Pnma", "property": "relaxed structure and ground state", "method": {"name": "B3LYP", "program": "dft", "in_general": "The crystal is relaxed with density functional theory in a plane-wave PAW code, using B3LYP, a hybrid functional that was fitted to molecules, with a fifth of exact exchange, with spin. DFT starts from a learned potential's guess (PET-MAD or PET-OMat) where that lies near the starting structure, and from the starting structure too where the guess goes far. A few collinear magnetic orders are tried wherever a moment survives, and the relaxation keeps the starting symmetry unless such an order lowers it. All this is at 0 K, for perfectly ordered crystals, without zero-point energy, spin–orbit coupling, a Hubbard U or long-range dispersion forces. Here r²SCAN relaxes each crystal first and searches its magnetic orders. B3LYP then relaxes it again on a coarser k-mesh, and its energy is corrected to the usual mesh by the change that r²SCAN shows between the two. In HSE06, where we tested it, that leaves an error of about 2 meV per atom in an insulator, and up to 20 in a metal. Where both functionals give a crystal no moments and a gap of over 0.15 eV, and r²SCAN shows that the coarser mesh displaces its structure, that is corrected in the same way.", "caveats": ["In a magnetic alloy or element, B3LYP has several states of the d orbitals, and one of lower symmetry may lie below this one. In our tests in HSE06 one did in four of eight such metals, by 0.04 to 0.21 eV per atom."]}, "notes": ["In a magnetic alloy or element, B3LYP has several states of the d orbitals, and one of lower symmetry may lie below this one. In our tests in HSE06 one did in four of eight such metals, by 0.04 to 0.21 eV per atom.", "B3LYP began from r²SCAN's result, and ran on a coarser k-mesh. Its energy is corrected to the usual mesh by the change that r²SCAN shows between the two, which in a metal leaves it uncertain by 5 to 20 meV per atom."], "structure": {"cell": {"a": 5.699, "b": 2.808, "c": 11.81}, "sites": [["Cr", "4c", 0.043, 0.25, 0.0965], ["Cr", "4c", 0.1645, 0.25, 0.7288], ["Cr", "4c", 0.364, 0.25, 0.9283], ["C", "4c", 0.1096, 0.25, 0.2941], ["C", "4c", 0.2214, 0.25, 0.5462]], "relaxed_in": "B3LYP", "starting_structure": "a measured one from the Crystallography Open Database", "before_relaxation": {"space_group": "Pnma", "cell": {"a": 5.533, "b": 2.829, "c": 11.472}, "sites": [["Cr", "4c", 0.0163, 0.25, 0.0983], ["Cr", "4c", 0.1808, 0.25, 0.7265], ["Cr", "4c", 0.3691, 0.25, 0.9313], ["C", "4c", 0.0993, 0.25, 0.2939], ["C", "4c", 0.2404, 0.25, 0.5469]]}}, "values": {"volume_Å3_per_atom": 9.45, "density_g_per_cm3": 6.33, "formation_energy_eV_per_atom": 0.287, "band_gap_eV": 0.0, "magnetic_order": "antiferromagnetic", "net_spin_moment_μB_per_formula_unit": 0.0, "largest_atomic_spin_moment_μB": 2.29}, "measured": ["Measured at an unlisted temperature: a = 5.533 Å, b = 2.829 Å and c = 11.472 Å (Acta Chemica Scandinavica, 1969; COD 9009906). The relaxed volume is 5.2% larger. In the measured cell, the relaxed fractional coordinates put every atom within 0.15 Å of its measured place."], "notes_on_the_results": {"notes": ["Relaxed Cr₃C₂: space group Pnma, 20 atoms in the primitive cell, 9.45 Å³ per atom, 6.33 g/cm³", "Neighbours: Cr1 has 5 C (2 at 2.03 and 3 at 2.36 to 2.79 Å, the nearest two 87° apart) and 11 Cr at 2.68 to 2.81 Å. Cr2 has 5 C (2 at 2.06, 2 at 2.12 and 1 at 2.18 Å) and 10 Cr at 2.52 to 2.89 Å. Cr3 has 5 C (2 at 2.04, 1 at 2.06 and 2 at 2.12 Å) and 9 Cr at 2.52 to 2.81 Å. C1 has 7 Cr (2 at 2.06, 4 at 2.12 and 1 at 2.36 Å). C2 has 7 Cr (6 at 2.03 to 2.18 and 1 at 2.49 Å).", "Formation energy: 0.287 eV per atom, from antiferromagnetic bcc Cr (space group Im-3m) and graphite (space group P6_3/mmc).", "Magnetism: antiferromagnetic, with no net moment. Spins are parallel out to 2.62 Å, and opposed in all of the Cr1–Cr2 pairs at 2.68 Å and in all of the Cr3–Cr3 pairs at 2.69 Å. The spins form alternating (010) layers, 1.4 Å apart. The moments within atomic spheres, whose radii are about 0.4 of each atom's shortest bond and so grow with it, are Cr1 ±2.29, Cr2 ±1.29, Cr3 ±1.41, C1 ±0.18, C2 ±0.15 μB. This order is the lowest that a search in r²SCAN found from 76 collinear starts. In r²SCAN itself, the best order with opposed spins lies 50 meV per Cr below parallel spins.", "r²SCAN had relaxed the crystal to 8.91 Å³ per atom.", "Band gap (B3LYP): none, so it is a metal."]}, "run_times": {"this_calculation": ["r²SCAN single point, 2 runs (20 atoms): 35 s (200 k-points, light settings) and 2.5 min (48 k-points, spin-polarised) on 4 vCPUs.", "r²SCAN single point, 83 runs: from 19 s (20 atoms, 180 k-points, spin-polarised, light settings) to 10 min (40 atoms, 100 k-points, spin-polarised, light settings) on 16 vCPUs, summing to 3.0 h.", "r²SCAN relaxation, 5 runs (20 atoms): from 72 s (252 k-points, 7 steps) to 18 min (200 k-points, spin-polarised, 12 steps) on 16 vCPUs, summing to 38 min.", "r²SCAN relaxation, with its SCF unconverged (20 atoms, 200 k-points, spin-polarised, 2 steps): 4.7 min on 16 vCPUs (AMD EPYC).", "B3LYP single point, 4 runs (20 atoms, 135 k-points, spin-polarised): 24 to 48 min each on 32 vCPUs, summing to 2.2 h.", "B3LYP single point (20 atoms, 135 k-points): 4.0 min on 16 vCPUs (AMD EPYC).", "B3LYP relaxation, 2 runs (20 atoms, 135 k-points, spin-polarised): 52 min (9 steps) and 80 min (7 steps) on 32 vCPUs.", "Together these used 200 vCPU-hours."]}}